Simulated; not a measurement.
{"material": "amorphous SiO₂/largely crystalline HfO₂ with an oxide layer of 75% Ta and 25% Nb", "family": "dipole layers between amorphous silica and largely crystalline hafnia", "design": {"dopant": "Ta", "codopant": "Nb", "share": 25}, "added_cations_1e14_per_cm2": {"Nb": 1.81, "Ta": 5.44}, "method": "Learned potentials made this structure. NEP89 quenched the two films, and PET-MAD relaxed them, and then, with every mass set to 25 u, melted the middle of the stack at 5000 K, held it at 3200 K for 4.5 ps, cooled it to 1400 K in 9 ps and then to 100 K, and relaxed it. r²SCAN at 500 eV (PAW, Γ point, dipole correction) then relaxed it for up to 12 steps, towards 0.12 eV/Å. Atoms tagged 0 stayed where the potentials put them, and those tagged 2 moved as one body. The undoped stacks' and crystalline oxides' values were calculated beforehand in the DFT code, with the same PAW files. A threshold shift is the vacuum step of a blank, which is the same stack with a layer of HfO₂, less this stack's.", "check_against_measurements": "This method missed its check: for six elements, differences between mean shifts were 0.32 V off, where 0.25 was allowed and predicting no change gives 0.44. That supports a large change's direction, and not its size. The other quantities are unchecked. No measured shift was compared for Nb.", "limits": "There is no silicon channel, gate metal or fixed charge, and the layer was put at the interface by hand. The potentials have no explicit long-range electrostatics. PET-MAD's energies favour large dipoles more than r²SCAN's do, so it probably exaggerates differences between layers. The slab's free faces can set its gap. The melt's height is fixed by an assumed volume for each oxide, which the added thickness mostly repeats.", "note": "This is one small glass. Its step scatters from glass to glass by 0.6 to 1.2 V, depending on the layer, so only the mean of many is a prediction. A state's shares are as the DFT code divides it among the atoms, and another division would give other shares.", "zero_of_the_shifts": "The blank only adds HfO₂ to HfO₂, which should shift nothing, yet its vacuum step lies 0.26 ± 0.05 V from that of the stack with no layer, for an unknown cause. So the zero of these shifts is unsure by about that much, and those from the blank were mostly more negative than the measured ones. This layer's mean shift is negative from the blank and positive from the stack with no layer, so the calculation doesn't show which way it moves a threshold.", "threshold_shift_of_all_cells_V": {"mean": -0.196, "standard_error": 0.076, "cells": 127, "mean_from_the_stack_with_no_layer": 0.067}, "r2SCAN": {"vacuum_step_hafnia_less_silica_eV": -1.007, "slab_gap_eV": 3.038, "highest_filled_state_shares": {"O": 0.94, "Si": 0.0, "Hf": 0.05, "Nb": 0.0, "Ta": 0.0}, "lowest_empty_state_shares": {"O": 0.28, "Si": 0.0, "Hf": 0.04, "Nb": 0.65, "Ta": 0.02}, "threshold_shift_V": -0.283, "largest_force_left_eV_per_angstrom": 0.097, "dopants": {"Nb": {"effective_coordination_number": 5.34, "oxygen_bond_angstrom": 1.973, "share_of_its_oxygens_on_Si": 0.0, "share_of_its_oxygens_on_Hf": 0.9}, "Ta": {"effective_coordination_number": 5.25, "oxygen_bond_angstrom": 1.954, "share_of_its_oxygens_on_Si": 0.08, "share_of_its_oxygens_on_Hf": 0.77}}, "Si_O_Si_bridges": 45, "oxygens_on_one_Si": 5, "O_O_bonds": 0}, "structure_from_the_learned_potentials": {"cell_angstrom": [10.5, 10.5, 30.0], "elements": "O O O Si O Si Si Si Si O O O Si O O Si O O Si O Si O O Si O Si O Si O Si O O O O O Si O O Si O Si O O O O O O Si O O O O O O O Si O Si Si Si Si O Si O O O O O Si O O O O Hf O Hf Hf O O O O O O O O O Hf Hf O O O Hf O Hf O O O O Hf O Hf O O O Hf O Hf Hf O O O O Hf Hf Hf O Hf Hf O Hf O O O Hf Hf Hf O O O Hf O Hf O O O O O O O O Hf O O O O O O O O O Nb O Ta O O Ta O O O O Ta O Nb O O O Ta Ta O O O Ta", "tags": "1010011110010111110000110000100011111101010100100001000111101011010101002212212212222111212111222221221121112122122111121111221212211121211112221111111111111111111111111111", "positions_angstrom": [[2.94, 5.324, 10.254], [8.64, 5.703, 7.683], [2.231, 9.79, 9.27], [5.654, 4.928, 6.873], [6.681, 10.021, 8.982], [5.926, 0.946, 9.292], [0.639, 4.195, 11.962], [2.633, 6.347, 11.507], [1.654, 4.837, 9.364], [6.353, 4.644, 8.319], [8.553, 8.902, 7.564], [1.184, 2.743, 12.397], [1.719, 0.686, 8.664], [7.319, 1.283, 13.067], [8.092, 6.218, 11.951], [10.024, 9.814, 13.313], [4.514, 0.665, 10.047], [10.418, 0.415, 12.162], [2.967, 1.622, 6.094], [2.766, 3.223, 5.784], [8.082, 9.222, 9.062], [2.188, 3.916, 8.152], [7.419, 7.288, 14.209], [1.163, 1.316, 11.609], [8.873, 7.211, 5.536], [7.969, 4.474, 8.529], [9.904, 9.843, 5.524], [2.728, 4.519, 6.737], [9.602, 4.257, 12.439], [0.227, 0.651, 6.064], [0.451, 7.987, 6.905], [4.494, 1.259, 5.601], [6.99, 3.737, 12.149], [8.781, 8.681, 10.284], [8.357, 4.464, 10.062], [2.849, 8.336, 9.516], [1.176, 1.489, 9.976], [6.434, 8.1, 11.886], [8.563, 2.838, 6.142], [2.586, 0.674, 11.975], [8.208, 5.837, 6.112], [6.819, 1.775, 10.383], [2.876, 1.287, 7.689], [4.962, 1.879, 12.259], [8.455, 3.114, 7.755], [5.592, 3.574, 6.008], [1.572, 5.482, 12.425], [9.53, 8.482, 6.351], [0.432, 0.506, 7.68], [6.58, 5.996, 6.065], [1.726, 0.815, 5.402], [1.995, 7.654, 10.747], [4.114, 5.325, 6.998], [0.811, 6.047, 8.691], [7.326, 1.817, 5.726], [7.794, 7.632, 12.634], [4.529, 9.663, 12.285], [4.146, 0.606, 11.657], [4.852, 8.215, 11.63], [1.43, 6.865, 7.439], [6.552, 2.174, 11.973], [1.761, 5.754, 6.288], [8.236, 4.662, 11.663], [0.608, 4.141, 10.343], [8.563, 4.352, 5.456], [4.0, 6.918, 12.206], [5.712, 1.647, 7.84], [4.403, 8.303, 10.042], [5.797, 2.002, 6.269], [9.054, 8.628, 12.793], [2.737, 7.598, 8.07], [9.898, 2.016, 5.76], [8.133, 3.106, 22.784], [9.607, 10.105, 24.169], [0.308, 8.03, 16.228], [9.608, 3.105, 24.169], [1.769, 8.355, 23.066], [6.731, 8.383, 20.968], [0.403, 4.853, 24.536], [2.882, 6.605, 22.781], [3.062, 7.57, 14.929], [5.604, 6.607, 22.587], [8.462, 1.357, 24.597], [3.21, 4.855, 24.595], [8.131, 6.608, 22.785], [1.193, 2.466, 18.814], [5.058, 3.322, 20.57], [7.469, 1.176, 15.044], [0.402, 8.356, 24.539], [4.273, 9.929, 18.542], [5.602, 10.106, 22.588], [5.474, 10.216, 20.393], [4.19, 5.01, 20.922], [0.146, 6.453, 20.481], [0.356, 3.105, 22.581], [5.651, 1.355, 24.544], [2.885, 3.106, 22.78], [8.462, 8.358, 24.598], [4.356, 3.104, 24.171], [3.655, 3.24, 19.007], [7.02, 1.357, 23.073], [3.209, 1.356, 24.594], [7.283, 5.134, 16.93], [8.478, 0.942, 16.922], [7.021, 4.856, 23.071], [9.493, 9.882, 18.73], [5.223, 6.645, 20.494], [0.176, 10.12, 20.458], [0.353, 10.104, 22.582], [6.737, 4.838, 20.982], [0.354, 6.606, 22.582], [8.463, 4.858, 24.596], [8.076, 8.251, 19.321], [7.018, 8.357, 23.074], [1.772, 4.854, 23.066], [1.469, 1.344, 20.99], [3.747, 6.643, 16.581], [9.734, 9.849, 16.646], [1.363, 4.83, 20.924], [4.353, 10.105, 24.172], [1.765, 10.128, 19.123], [9.531, 8.296, 20.716], [9.291, 5.886, 15.835], [7.766, 4.952, 19.262], [1.77, 1.356, 23.065], [9.607, 6.606, 24.169], [1.569, 8.291, 20.863], [5.651, 4.855, 24.541], [8.224, 8.27, 17.044], [4.354, 6.604, 24.171], [5.606, 3.105, 22.587], [7.94, 1.174, 18.902], [0.018, 4.358, 17.358], [5.961, 3.951, 18.824], [3.209, 8.355, 24.593], [1.033, 10.479, 16.421], [0.402, 1.356, 24.536], [6.724, 1.373, 20.82], [4.172, 8.48, 20.623], [9.396, 4.655, 20.472], [0.238, 3.095, 20.501], [2.881, 10.106, 22.782], [8.131, 10.106, 22.785], [5.65, 8.355, 24.546], [4.069, 1.32, 20.508], [2.703, 8.364, 17.25], [5.64, 2.035, 15.878], [9.272, 6.47, 18.765], [6.716, 6.703, 19.081], [3.658, 10.214, 15.526], [2.684, 1.444, 19.076], [1.232, 6.978, 18.808], [2.088, 9.11, 15.439], [9.192, 10.403, 14.638], [8.501, 2.957, 15.137], [4.963, 0.254, 16.8], [6.4, 10.095, 15.838], [3.943, 6.821, 18.75], [6.938, 9.883, 18.991], [0.963, 9.295, 13.879], [8.865, 4.057, 16.549], [1.926, 5.732, 16.434], [4.856, 3.18, 17.42], [5.927, 1.477, 18.225], [4.43, 4.675, 16.481], [9.468, 1.401, 20.313], [7.417, 6.934, 16.033], [0.376, 6.31, 17.119], [5.645, 7.274, 16.327], [8.378, 3.195, 18.273], [3.481, 1.654, 17.252], [2.805, 8.358, 19.211]]}, "structure_after_r2SCAN": {"cell_angstrom": [10.5, 10.5, 30.0], "elements": "O O O Si O Si Si Si Si O O O Si O O Si O O Si O Si O O Si O Si O Si O Si O O O O O Si O O Si O Si O O O O O O Si O O O O O O O Si O Si Si Si Si O Si O O O O O Si O O O O Hf O Hf Hf O O O O O O O O O Hf Hf O O O Hf O Hf O O O O Hf O Hf O O O Hf O Hf Hf O O O O Hf Hf Hf O Hf Hf O Hf O O O Hf Hf Hf O O O Hf O Hf O O O O O O O O Hf O O O O O O O O O Nb O Ta O O Ta O O O O Ta O Nb O O O Ta Ta O O O Ta", "tags": "1010011110010111110000110000100011111101010100100001000111101011010101002212212212222111212111222221221121112122122111121111221212211121211112221111111111111111111111111111", "positions_angstrom": [[2.96, 5.336, 10.235], [8.64, 5.703, 7.683], [2.215, 9.79, 9.274], [5.654, 4.928, 6.873], [6.681, 10.021, 8.982], [5.926, 0.947, 9.281], [0.677, 4.216, 11.967], [2.676, 6.354, 11.496], [1.666, 4.845, 9.361], [6.353, 4.644, 8.319], [8.553, 8.902, 7.564], [1.24, 2.77, 12.4], [1.719, 0.686, 8.664], [7.404, 1.287, 12.952], [8.146, 6.242, 11.89], [10.071, 9.852, 13.223], [4.523, 0.665, 10.042], [10.442, 0.469, 12.088], [2.967, 1.622, 6.094], [2.766, 3.223, 5.784], [8.082, 9.222, 9.062], [2.188, 3.916, 8.152], [7.438, 7.346, 14.101], [1.213, 1.357, 11.59], [8.873, 7.211, 5.536], [7.969, 4.474, 8.529], [9.904, 9.843, 5.524], [2.728, 4.519, 6.737], [9.634, 4.275, 12.428], [0.227, 0.651, 6.064], [0.451, 7.987, 6.905], [4.494, 1.259, 5.601], [7.018, 3.761, 12.122], [8.812, 8.656, 10.252], [8.394, 4.451, 10.048], [2.853, 8.344, 9.509], [1.232, 1.536, 9.961], [6.481, 8.124, 11.78], [8.563, 2.838, 6.142], [2.621, 0.693, 11.973], [8.208, 5.837, 6.112], [6.823, 1.811, 10.333], [2.876, 1.287, 7.689], [5.008, 1.881, 12.247], [8.455, 3.114, 7.755], [5.592, 3.574, 6.008], [1.619, 5.495, 12.424], [9.53, 8.482, 6.351], [0.432, 0.506, 7.68], [6.58, 5.996, 6.065], [1.726, 0.815, 5.402], [2.022, 7.659, 10.75], [4.114, 5.325, 6.998], [0.811, 6.047, 8.691], [7.326, 1.817, 5.726], [7.844, 7.672, 12.533], [4.562, 9.662, 12.266], [4.18, 0.613, 11.652], [4.891, 8.226, 11.583], [1.43, 6.865, 7.439], [6.584, 2.2, 11.92], [1.761, 5.754, 6.288], [8.274, 4.679, 11.642], [0.635, 4.153, 10.353], [8.563, 4.352, 5.456], [4.064, 6.915, 12.158], [5.712, 1.647, 7.84], [4.412, 8.326, 10.009], [5.797, 2.002, 6.269], [9.105, 8.66, 12.724], [2.737, 7.598, 8.07], [9.898, 2.016, 5.76], [8.152, 3.226, 22.634], [9.626, 10.225, 24.019], [0.376, 8.121, 16.1], [9.627, 3.225, 24.019], [1.788, 8.475, 22.916], [6.762, 8.501, 20.812], [0.421, 4.973, 24.386], [2.901, 6.725, 22.631], [3.119, 7.63, 14.798], [5.622, 6.727, 22.437], [8.48, 1.476, 24.447], [3.229, 4.975, 24.445], [8.15, 6.728, 22.635], [1.238, 2.586, 18.659], [5.088, 3.434, 20.414], [7.54, 1.243, 14.932], [0.421, 8.476, 24.389], [4.362, 10.016, 18.383], [5.621, 10.225, 22.438], [5.517, 10.325, 20.242], [4.228, 5.121, 20.77], [0.184, 6.569, 20.335], [0.375, 3.224, 22.431], [5.67, 1.475, 24.394], [2.904, 3.225, 22.63], [8.481, 8.477, 24.448], [4.375, 3.224, 24.021], [3.702, 3.351, 18.833], [7.039, 1.476, 22.923], [3.228, 1.476, 24.444], [7.321, 5.231, 16.785], [8.543, 1.024, 16.792], [7.04, 4.976, 22.921], [9.566, 9.986, 18.601], [5.263, 6.751, 20.343], [0.235, 10.239, 20.312], [0.372, 10.224, 22.432], [6.768, 4.964, 20.826], [0.373, 6.726, 22.432], [8.482, 4.978, 24.446], [8.121, 8.371, 19.182], [7.037, 8.477, 22.924], [1.79, 4.974, 22.916], [1.512, 1.468, 20.833], [3.799, 6.715, 16.455], [9.821, 9.936, 16.536], [1.394, 4.949, 20.772], [4.372, 10.225, 24.022], [1.826, 10.239, 18.978], [9.567, 8.401, 20.576], [9.331, 6.001, 15.711], [7.799, 5.059, 19.11], [1.789, 1.476, 22.915], [9.626, 6.726, 24.018], [1.606, 8.414, 20.715], [5.67, 4.974, 24.391], [8.284, 8.376, 16.914], [4.373, 6.724, 24.021], [5.625, 3.224, 22.437], [7.991, 1.297, 18.755], [0.065, 4.449, 17.196], [6.005, 4.05, 18.677], [3.228, 8.475, 24.443], [1.116, 10.569, 16.279], [0.421, 1.476, 24.386], [6.752, 1.498, 20.661], [4.207, 8.598, 20.484], [9.431, 4.762, 20.311], [0.276, 3.216, 20.351], [2.9, 10.226, 22.632], [8.149, 10.226, 22.635], [5.669, 8.475, 24.396], [4.102, 1.421, 20.335], [2.78, 8.477, 17.107], [5.696, 2.101, 15.704], [9.333, 6.573, 18.612], [6.772, 6.819, 18.929], [3.73, 10.293, 15.349], [2.728, 1.562, 18.907], [1.284, 7.095, 18.673], [2.162, 9.189, 15.306], [9.255, 10.452, 14.543], [8.566, 3.025, 14.992], [5.016, 0.332, 16.637], [6.469, 10.164, 15.707], [3.986, 6.916, 18.624], [7.004, 10.01, 18.858], [1.02, 9.339, 13.756], [8.911, 4.159, 16.384], [1.981, 5.823, 16.349], [4.919, 3.26, 17.259], [5.983, 1.597, 18.055], [4.514, 4.764, 16.318], [9.515, 1.524, 20.162], [7.444, 7.037, 15.93], [0.414, 6.404, 16.995], [5.68, 7.402, 16.232], [8.419, 3.31, 18.108], [3.539, 1.739, 17.093], [2.853, 8.464, 19.069]]}, "run_times": ["melt and quench of 2 cells with the learned potential PET-MAD, 64 runs (172 atoms): 3,466 to 6,627 s each on 4 vCPUs (AMD EPYC, Intel Xeon).", "r²SCAN relaxation, 128 runs (172 atoms): 137 to 808 s each on 16 vCPUs (AMD EPYC, Intel Xeon).", "HSE06 single point, 4 runs (172 atoms): 474 to 618 s each on 16 vCPUs (AMD EPYC)."]}